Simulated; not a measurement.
{"formula": "Y4N2Te2Se", "space_group": "C2/m", "property": "Seebeck coefficient against doping and temperature", "of": {"carriers": "electrons"}, "method": {"name": "Boltzmann equation at a constant relaxation time, on HSE06's bands with spin–orbit coupling, as our own script fitted them to its levels and r²SCAN's", "program": "Our DFT code and BoltzTraP2 26.3.1", "known_error": "In our tests on 16 doped crystals with gaps under 1 eV in r²SCAN, it missed 66 measured coefficients by 20 μV/K in the median, and nine in ten by under 70."}, "notes": ["BoltzTraP2 interpolated the bands from 389 k-points that symmetry leaves distinct, and misses further points near the edges by about 1 meV.", "Each mass is that of one parabolic band with as many electrons and the same conductivity or Seebeck coefficient. Those are of the electrons alone, and count the undoped crystal's own among them.", "While one sign of carrier conducts, the coefficient depends on how the relaxation time changes with energy, and not on its length. The second set of values has scattering in proportion to the density of states, which in doped crystals missed measurements by more, nearly always falling short, and sometimes had the wrong sign.", "The highest power factor is sought among the dopings of 10¹⁷ to 10²¹ per cm³ that give the coefficient the carriers' own sign, and leave the Fermi level within 0.5 eV of the gap.", "Doping only moves the Fermi level in the static crystal's bands, which is crude at 10²¹ per cm³. Phonon drag and polarons are left out, and whether the crystal can be so doped or so heated isn't calculated."], "caution": "Some of these results are doubtful; see the notes after them.", "values": {"net_doping_per_cm3": [1e+18, 1e+19, 1e+20, 1e+21], "seebeck_coefficient_microvolt_per_K": {"300 K": [-533, -339, -170, -29], "600 K": [-632, -434, -241, -55], "900 K": [-574, -469, -273, -75]}, "seebeck_coefficient_with_scattering_by_density_of_states_microvolt_per_K": {"300 K": [-434, -243, -96, -51], "600 K": [-572, -376, -200, -78], "900 K": [-512, -448, -261, -97]}, "seebeck_coefficient_by_axis_microvolt_per_K": {"best conducting": {"300 K": [-543, -349, -178, -31], "600 K": [-640, -442, -248, -57], "900 K": [-590, -475, -278, -77]}, "second": {"300 K": [-482, -287, -113, 14], "600 K": [-560, -362, -166, -3], "900 K": [-423, -395, -199, -31]}, "third": {"300 K": [-486, -291, -121, 19], "600 K": [-575, -377, -186, 5], "900 K": [-313, -416, -224, -12]}}, "conductivity_over_relaxation_time_1e18_per_ohm_m_s": {"300 K": [0.046, 0.45, 4.3, 33], "600 K": [0.04, 0.4, 3.9, 31], "900 K": [0.04, 0.36, 3.6, 30]}, "conductivity_over_relaxation_time_by_axis_1e18_per_ohm_m_s": {"best conducting": {"300 K": [0.11, 1.1, 11, 95], "600 K": [0.11, 1.1, 11, 91], "900 K": [0.11, 1.0, 9.9, 87]}, "second": {"300 K": [0.019, 0.18, 1.3, 2.2], "600 K": [0.0098, 0.097, 0.81, 2.2], "900 K": [0.0074, 0.063, 0.55, 2.1]}, "third": {"300 K": [0.0053, 0.051, 0.38, 0.93], "600 K": [0.003, 0.029, 0.26, 0.92], "900 K": [0.0027, 0.021, 0.19, 0.87]}}, "undoped_seebeck_coefficient_microvolt_per_K": {"600 K": 273, "900 K": 182}, "undoped_seebeck_coefficient_with_scattering_by_density_of_states_microvolt_per_K": {"600 K": 487, "900 K": 297}, "undoped_seebeck_coefficient_by_axis_microvolt_per_K": {"best conducting": {"600 K": 219, "900 K": 127}, "second": {"600 K": 530, "900 K": 462}, "third": {"600 K": 596, "900 K": 534}}, "undoped_conductivity_over_relaxation_time_1e18_per_ohm_m_s": {"600 K": 0.00036, "900 K": 0.019}, "undoped_conductivity_over_relaxation_time_by_axis_1e18_per_ohm_m_s": {"best conducting": {"600 K": 0.00091, "900 K": 0.049}, "second": {"600 K": 0.00012, "900 K": 0.0058}, "third": {"600 K": 5.8e-05, "900 K": 0.003}}, "undoped_carriers_of_each_sign_per_cm3": {"600 K": 3300000000000000.0, "900 K": 2e+17}, "fermi_level_above_the_conduction_band_bottom_eV": {"300 K": [-0.09, -0.02, 0.05, 0.22], "600 K": [-0.24, -0.12, 0.01, 0.23], "900 K": [-0.42, -0.24, -0.05, 0.23]}, "conductivity_mass_in_electron_masses": {"300 K": [0.61, 0.62, 0.65, 0.86], "600 K": [0.71, 0.71, 0.73, 0.9], "900 K": [0.78, 0.78, 0.79, 0.94]}, "seebeck_mass_in_electron_masses": {"300 K": [1.4, 1.4, 1.6, 0.98], "600 K": [1.5, 1.5, 1.5, 0.94], "900 K": [1.3, 1.3, 1.3, 0.86]}, "highest_power_factor_over_relaxation_time_1e10_W_per_m_K2_s": {"300 K": 13, "600 K": 26, "900 K": 33}, "doping_at_that_power_factor_per_cm3": {"300 K": 2e+20, "600 K": 2e+20, "900 K": 3e+20}, "seebeck_coefficient_at_that_power_factor_microvolt_per_K": {"300 K": -129, "600 K": -170, "900 K": -182}, "gap_of_these_bands_eV": 1.05}, "structure": {"cell": {"a": 15.64, "b": 4.013, "c": 7.263, "beta": 106.5}, "sites": [["Y", "4i", 0.2104, 0, 0.1482], ["Y", "4i", 0.446, 0, 0.2262], ["N", "4i", 0.3233, 0, 0.0119], ["Te", "4i", 0.1344, 0, 0.5374], ["Se", "2a", 0, 0, 0]], "relaxed_in": "r²SCAN", "starting_structure": "a calculated one from the Alexandria database"}, "ground_state": {"method": "r²SCAN", "program": "our DFT code", "energy_above_hull_meV_per_atom": 48, "magnetic_order": "none"}, "repeats": [{"of": "Boltzmann transport at a constant relaxation time", "report": ["VASP repeated HSE06, without spin–orbit coupling and on a coarser k-mesh, at 38 of the fit's k-points, chiefly those near the carriers' band edges. Its levels near the edges there differ from our DFT code's by up to 3 meV, and the fit was made again with those differences added. What the finer mesh and the coupling do to the bands is still our DFT code's, and is unchecked. The interpolation, the sums and what is assumed of the scattering are the same for both codes.", "The bands then have a gap of 1.05 eV.", "At the same dopings, the Seebeck coefficients in μV/K are −533, −339, −170 and −29 at 300 K; −632, −434, −241 and −56 at 600 K; −571, −470, −273 and −75 at 900 K.", "Undoped, the coefficient is 272 at 600 K; 181 at 900 K.", "The doped conductivities over the relaxation time, in 10¹⁸/(Ω m s), are 0.046, 0.45, 4.3 and 33 at 300 K; 0.04, 0.4, 3.9 and 31 at 600 K; 0.04, 0.36, 3.6 and 30 at 900 K."], "run_times": {"this_calculation": ["Our DFT code, HSE06 single point with band energies, 7 runs (9 atoms, 15 k-points): from 11 s to 17 s (both of those: bands at 6 k-points) on 16 vCPUs (Intel Xeon), summing to 92 s.", "BoltzTraP2, band interpolation and Boltzmann transport (9 atoms, 5 bands, 389 irreducible k-points): 5 s on 4 vCPUs (AMD EPYC).", "BoltzTraP2, band interpolation and search for valleys (9 atoms, 5 bands, 389 irreducible k-points): 4 s on 4 vCPUs (AMD EPYC)."]}}], "notes_on_the_results": {"notes": ["The bands are r²SCAN's, corrected by a fit to HSE06's own levels at 47 k-points. Near the edges the fit misses a point that is left out of it by about 2 meV, on average.", "The bands have a gap of 1.05 eV, against a gap of 0.70 eV in r²SCAN with spin–orbit coupling.", "Within 0.3 eV of their bottom, the conduction bands have minima at the zone-boundary point k = (1, 0, −0.5) (one valley). Here k is in the reciprocal axes of the conventional cell. Valleys with a barrier of under 15 meV between them count as one.", "The undoped crystal's own electrons and holes change the coefficient by 10 μV/K or more up to 10¹⁸ per cm³ at 900 K, and the second set's often at heavier doping and lower temperature too. Those values hang on the gap, and on giving electrons and holes the same relaxation time.", "The undoped values hang on the gap, and the coefficient above all on the assumption that electrons and holes have the same relaxation time. At 600 K they hold only for a perfect crystal, since a real one's defects can outnumber so few carriers. At 300 K the gap is too wide for the sums to give them.", "The values without an axis are for grains of all orientations side by side. In so low a symmetry the axes are the conductivity's principal ones, which are found anew at each doping and temperature. It can conduct under 5% as well along the second and along the third as it does at best, so the coefficient there is of little use, and a few carriers of the other sign can set it.", "The remaining notes are on the crystal's structure and ground state.", "Without spin–orbit coupling, a narrow gap in r²SCAN of a compound of Sb, Te, Hg or Tl can be too wide as well as too narrow."]}, "run_times": {"this_property": ["Our DFT code, r²SCAN+SOC single point with band energies, 6 runs (9 atoms, 96 k-points): from 14 s (bands at 7 k-points) to 41 s (bands at 118 k-points) on 16 vCPUs (Intel Xeon), summing to 3.2 min.", "Our DFT code, HSE06+SOC single point with band energies, 2 runs (9 atoms, 16 k-points, light settings): 2.0 min (bands at 22 k-points) and 2.0 min (bands at 18 k-points) on 16 vCPUs (Intel Xeon).", "BoltzTraP2, band interpolation and Boltzmann transport (9 atoms, 5 bands, 389 irreducible k-points): 6 s on 4 vCPUs (AMD EPYC).", "BoltzTraP2, band interpolation and search for valleys (9 atoms, 5 bands, 389 irreducible k-points): 5 s on 4 vCPUs (AMD EPYC)."]}}